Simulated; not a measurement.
{"formula": "Mn2AlSi", "space_group": "Pmmm", "property": "relaxed structure and formation energy", "method": {"name": "r²SCAN", "program": "dft", "known_error": "On magnetic metals in our tests, it missed measured formation enthalpies by 0.08 eV per atom and volumes by 2% on average. Its competing phases and elements may have used any of our builds. Put on one zero, their energies agreed within 0.13 meV per atom in nine of ten, but about one magnetic run in fifty ended in another state."}, "notes": ["A learned potential took the relaxation's first steps, and DFT finished it. No distortion of lower symmetry was looked for, except any that an order of spins or orbitals brings, so the crystal may be unstable against one.", "The hull is built from a list of measured and predicted phases of these elements, in the same method. Most of those were relaxed by a learned potential and then loosely by DFT, which in a few left the potential's cell as it was.", "In our tests the cohesive energies of 22 transition metals missed by 0.4 eV per atom on average, and a compound carries its elements' errors in proportion.", "The states at the Fermi level are averaged over about 0.1 eV.", "The formation energy is relative to antiferromagnetic δ-Mn (lower in r²SCAN than its usual form), fcc Al and diamond Si.", "r²SCAN can give a metal moments that are too large, or that the real one lacks, and can choose the wrong order."], "caution": "Some of these results are doubtful; see the notes after them.", "structure": {"cell": {"a": 2.687, "b": 3.623, "c": 5.332}, "sites": [["Mn", "2q", 0, 0, 0.2562], ["Al", "1f", 0.5, 0.5, 0], ["Si", "1h", 0.5, 0.5, 0.5]], "relaxed_in": "r²SCAN", "before_relaxation": {"source": "a calculated one from the Alexandria database", "space_group": "P4/mmm", "cell": {"a": 2.883, "c": 5.722}, "sites": [["Mn", "2g", 0, 0, 0.2722], ["Al", "1c", 0.5, 0.5, 0], ["Si", "1d", 0.5, 0.5, 0.5]]}}, "values": {"formation_energy_eV_per_atom": -0.294, "energy_above_hull_meV_per_atom": 51, "cohesive_energy_eV_per_atom": 3.97, "band_gap_eV": 0.0, "states_at_fermi_level_per_eV_per_atom": 0.38, "unenhanced_sommerfeld_coefficient_mJ_per_K2_per_mol_of_atoms": 0.9, "density_g_per_cm3": 5.28, "volume_Å3_per_atom": 12.98, "magnetic_order": "antiferromagnetic", "kind_of_order_is_decided_in_this_method": true, "net_moment_μB_per_formula_unit": 0.0, "dimensions_of_bonding": 3, "is_polar": false, "nearest_neighbours_Å": {"Mn–Mn": 2.6, "Mn–Si": 2.6, "Mn–Al": 2.64}, "neighbours": {"Mn": "4 Mn (1 at 2.60, 2 at 2.69 and 1 at 2.73 Å), 4 Si at 2.60 Å and 4 Al at 2.64 Å [cuboctahedron]", "Al": "8 Mn at 2.64 Å, 2 Si at 2.67 Å and 2 Al at 2.69 Å [cuboctahedron]", "Si": "8 Mn at 2.60 Å, 2 Al at 2.67 Å and 2 Si at 2.69 Å [cuboctahedron]"}, "lowest_mixture_of_other_formulas": [{"formula": "Mn5Si3", "space_group": "P6_3/mcm", "share_of_atoms": 0.4, "formation_energy_eV_per_atom": -0.378, "structure_is_from": "the Materials Project"}, {"formula": "MnAl", "space_group": "P4/mmm", "share_of_atoms": 0.3, "formation_energy_eV_per_atom": -0.324, "structure_is_from": "the Materials Project"}, {"formula": "MnAlSi", "space_group": "P4/nmm", "share_of_atoms": 0.3, "formation_energy_eV_per_atom": -0.319, "structure_is_from": "our own calculations"}], "energy_above_that_mixture_meV_per_atom": 51}, "notes_on_the_results": {"notes": ["The crystal's relaxation began in space group P4/mmm with 4 atoms in the primitive cell, and didn't keep that symmetry.", "Another structure of this formula, one built by analogy with a form of Fe₂AlSi, in space group P4/nmm, lies 17 meV per atom below the crystal. That structure has a formation energy of −0.311 eV per atom and 12.8 Å³ per atom, and is listed with 4 atoms in its primitive cell. On its own mesh of k-points, that structure's gap is zero in r²SCAN.", "Against the structure on which the magnetic orders were first compared, the lowest one's relaxation strains the crystal by up to 17.1%."]}, "run_times": {"relaxation_and_ground_state": ["The learned potential PET-OMat, first guess at the structure, which DFT may not use (4 atoms): 9 s on 4 vCPUs (AMD EPYC).", "r²SCAN single point, 43 runs: from 6 s (4 atoms, 192 k-points, spin-polarised) to 20 s (8 atoms, 500 k-points, spin-polarised, light settings) on 4 vCPUs (AMD EPYC), summing to 7.6 min.", "r²SCAN single point, 3 runs (8 atoms, spin-polarised): from 12 s (960 k-points) to 18 s (2,304 k-points) on 16 vCPUs, summing to 44 s.", "r²SCAN relaxation, 2 runs (4 atoms, spin-polarised): 14 s (810 k-points, 5 steps) and 16 s (640 k-points, 8 steps) on 4 vCPUs (AMD EPYC).", "r²SCAN relaxation, 15 runs (spin-polarised): from 5 s (8 atoms, 320 k-points, 6 steps) to 18 s (4 atoms, 4,096 k-points, 6 steps) on 16 vCPUs (AMD EPYC), summing to 2.8 min.", "r²SCAN single point, 2 runs (8 atoms, 490 k-points, spin-polarised, light settings): 12 to 14 s each on 4 vCPUs (AMD EPYC).", "r²SCAN single point with band energies (8 atoms, 2,304 k-points, bands at 347 k-points, spin-polarised): 18 s on 16 vCPUs (AMD EPYC).", "Together these used 97 vCPU-minutes."]}}